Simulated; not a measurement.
{"formula": "SrCo2GeN", "space_group": "Cmcm", "property": "plasma frequency and Fermi velocity", "method": {"name": "r²SCAN", "program": "The DFT code and BoltzTraP2 26.3.1", "known_error": "In our tests on 28 metals, its plasma frequencies missed the measured ones by 13% in the median and were mostly too high, most of all in the magnets Fe and FeSn, at 1.7 and 2.6 times the measured."}, "notes": ["BoltzTraP2 interpolated the bands from 132 irreducible k-points. The sums over the Fermi surface are at 300 K, without spin–orbit coupling. The plasma frequency is Drude's, unscreened. All electrons are taken to have one mean free path λ, which isn't calculated. Correlations that make electrons heavier are left out.", "These are the figures of the magnetic order that is given, and can change much with that order.", "The remaining notes are on the crystal's structure and ground state.", "r²SCAN can give a metal moments that are too large, or that the real one lacks, and can choose the wrong order.", "r²SCAN puts the magnetic metals Cr, Fe and Co too low in energy beside many of their compounds, so this crystal's energy above the hull may be too high."], "structure": {"cell": {"a": 3.903, "b": 10.912, "c": 6.89}, "sites": [["Sr", "4c", 0, 0.449, 0.25], ["Co", "8f", 0, 0.1574, 0.0575], ["Ge", "4c", 0, 0.7279, 0.25], ["N", "4a", 0, 0, 0]], "relaxed_in": "r²SCAN", "starting_structure": "a calculated one from the Alexandria database"}, "values": {"plasma_frequency_eV": 2.61, "rms_fermi_velocity_1e5_m_per_s": 3.28, "resistivity_times_mean_free_path_1e-16_ohm_m2": 24.5, "lowest_plasma_frequency_eV": 2.26, "highest_plasma_frequency_eV": 2.85, "resistivity_times_mean_free_path_along_best_axis_1e-16_ohm_m2": 20.4, "resistivity_times_mean_free_path_along_worst_axis_1e-16_ohm_m2": 31.2}, "ground_state": {"method": "r²SCAN", "program": "dft", "energy_above_hull_meV_per_atom": 38, "magnetic_order": "antiferromagnetic"}, "notes_on_the_results": {"notes": ["The plasma frequency is 2.85 eV along a, 2.68 along b and 2.26 along c, with a root mean square of 2.61. On their own k-mesh, these sums have 0.36 states per eV and atom at the Fermi level.", "The resistivity times λ is 20.4 × 10⁻¹⁶ Ω m² along a, 24.2 along b and 31.2 along c, with a harmonic mean of 24.5."]}, "run_times": {"this_property": ["r²SCAN single point with band energies, 3 runs (20 atoms, 400 k-points, spin-polarised): from 31 s (bands at 132 k-points) to 77 s (bands at 320 k-points) on 16 vCPUs (AMD EPYC), summing to 2.4 min.", "BoltzTraP2, band interpolation and Boltzmann transport, 2 runs (20 atoms, 16 bands): 4 s (54 irreducible k-points) and 6 s (132 irreducible k-points) on 4 vCPUs (Intel Xeon).", "Together these used 40 vCPU-minutes."]}}